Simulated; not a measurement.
{"fragment": "Ti(CH3)CpCl2", "formula": "TiC6H8Cl2", "abbreviations": {"Cp": "cyclopentadienyl, C5H5"}, "face": "γ-TiAl(110)", "about": "Part of a network of reactions for the thermal atomic layer deposition of TiAl on itself. The slab was cut from the crystal at rev-vdW-DF2's lattice (a = 2.808, c = 4.064 Å), and is 8.4 Å thick, with its lowest 57% of atoms held and Al outermost. Its indices are those of the usual four-atom cell, whose a is √2 times that one. In rev-vdW-DF2 it had the lowest surface energy, by only 1 to 3%, of 8 endings of 5 low-index faces that aren't polar, each in its smallest cell, at chemical potentials midway between those of the film's equilibria with its two neighbouring solids. In rev-vdW-DF2's tests of this slab with Cl, CO and an adatom, a finer k-mesh than the energies' moved an energy of adsorption by up to 0.02 eV (1.3%), a wider cell (where the site was the same) by 0.02 eV (1.4%), and more held layers by 0.09 eV (6.0%), where the percentages are of those energies' mean size. The film is taken to be this form of the crystal, though it may grow in another, or be amorphous. The clean slab has no moment in rev-vdW-DF2, but r²SCAN+rVV10 has a magnetic state that is 5 meV an atom lower, which isn't used.", "method": "Plane-wave PAW DFT. rev-vdW-DF2 made the structures and vibrations, from starts that learned potentials proposed, and r²SCAN+rVV10, optB88-vdW and RPBE are single points on those structures. optB88-vdW is close kin to rev-vdW-DF2, so their agreement shows little, and RPBE has no dispersion, so it binds large fragments too weakly. A star marks what is adsorbed. Each fragment is alone in its cell on a clean face, where a film that grows is crowded and rough. Energies are electronic, with no zero-point energy unless they say so. The slab is Al48Ti36, with its lowest 48 atoms held, in a cell of 1.37 nm² by 27.5 Å, with a dipole correction. Its k-mesh is 2×2 shifted for structures and 3×3 for energies, which are extrapolated from a Gaussian smearing of 0.2 eV. Each energy had a search for lower electronic states. rev-vdW-DF2's also tested for a magnet, and the other methods have spin only where it found one. Free molecules and solids were relaxed in rev-vdW-DF2 too, in cells and meshes of their own, and each method has one cutoff for them and the slab. Atoms count as bonded within 1.22 times the sum of their covalent radii plus 0.1 Å, and hollows of different stacking aren't told apart. Wavenumbers are with the slab held still, so by the reduced mass the stretch of a bond to one of its atoms is too low, by up to about half where that atom is much the lighter.", "search": "The learned potential PET-MAD relaxed 112 starts, which were made by docking it at random sites. It then tried 96 changes to the lowest. Another learned potential relaxed 144 more starts. DFT relaxed 6 of the proposed structures. Its state came from none of those searches' starts, but from a second search or a saddle's descent.", "known_errors": ["Against 9 binding energies of H, O and small molecules on Ru, Rh and Ir, derived from measurements, the mean absolute error was 0.33 eV (29% of the mean size) in rev-vdW-DF2, 0.49 (43%) in r²SCAN+rVV10, 0.33 (29%) in optB88-vdW and 0.29 (25%) in RPBE. In rev-vdW-DF2, all of them were too strong. RPBE's error is mostly that of NH₃ and two alkanes, which it binds too weakly or not at all. In rev-vdW-DF2, 7 differences between them of over 0.2 eV (0.61 on average) were 25% off, and 100% had the right sign. So rev-vdW-DF2 missed our pass mark (0.2 eV and 25%, with differences under 50% off and 85% right in sign). Trends between faces are barely tested. No measured case had a halogen, a precursor or a large ligand, or was on Mo or a compound.", "In all 26 whole reactions that were checked against tabulated enthalpies (of metal halides, carbonyls and RuO₄), all four methods put the way from the gaseous precursor to the film too far uphill, by a mean 1.6 to 1.9 eV a molecule (47% to 57% of the mean size). Their spread doesn't show this error, and how it's shared among the steps is unknown.", "A random 75 early fragments were searched again, about three times as hard and from another seed. In rev-vdW-DF2 that found a state over 0.1 eV lower (3% of a mean formation energy) in 6 of them, by at most 0.8 eV. The larger ones among them had had about 50 to 65 starts on PET-MAD, where later ones have 112."], "first_starts_that_became_something_else_on_PET-MAD": {"Ti(CH3)CpCl* + Cl*": 36, "Ti(cyclo[CCHCHCHCH])(CH3)Cl2* + H*": 4, "TiCpCl2* + CH3*": 1}, "formation_energy_eV": {"reaction": "Ti(solid) + 6 CH4(g) + 2 HCl(g) → Ti(CH3)CpCl2* + 9 H2(g)", "rev-vdW-DF2": 1.84, "r²SCAN+rVV10": 2.29, "optB88-vdW": 1.58, "RPBE": 4.27, "range": "2.69 eV, 108% of their mean size (0.71 eV without RPBE)", "signs": "agree"}, "in_rev-vdW-DF2": {"bonded": "Ti to 4 Al and 1 Ti; C to 1 Al (×2); Cl to 1 Al (×2)", "bonds_to_the_slab_Å": {"Ti1–Ti(s)": [2.69], "Ti1–Al(s)": [2.75, 2.87, 2.88, 2.92], "C2–Al(s)": [2.16], "C6–Al(s)": [2.28], "Cl16–Al(s)": [2.4], "Cl17–Al(s)": [2.4]}, "own_bonds_Å": {"Ti1–C2": 2.32, "Ti1–C6": 2.65, "C6–C8": 1.46, "C8–C10": 1.4, "C10–C12": 1.43, "C6–C14": 1.46, "C12–C14": 1.38, "Ti1–Cl16": 2.44, "Ti1–Cl17": 2.43}, "bader_charge_e": -1.84, "bader_charges_e": {"Ti1": 1.11, "C2": -0.7, "C6": -0.46, "C8": -0.17, "C10": -0.17, "C12": -0.04, "C14": -0.09, "Cl16": -0.76, "Cl17": -0.77}, "work_function_eV": {"clean": 4.29, "with_it": 4.22}, "d_band_centre_of_the_bonded_atoms_when_clean_eV": 1.13, "largest_move_of_a_slab_atom_Å": 0.17, "poses_and_their_eV_above_it_on_the_structures_mesh": [["Ti to 4 Al and 1 Ti; C to 1 Al (×2); Cl to 1 Al (×2)", 0.0], ["Ti to 4 Al and 1 Ti; C to 1 Al (×3); Cl to 1 Al (×2)", 0.1], ["Ti to 4 Al and 1 Ti; C to 1 Al; Cl to 1 Al (×2)", 0.22], ["Ti to 1 Al; Cl to 1 Al (×2)", 0.54], ["Cl to 1 Al (×2)", 0.56]], "structure_Å": "Ti1 0.00 0.00 1.48; C2 1.52 -1.57 2.27; H3 2.61 -1.59 2.46; H4 1.13 -0.98 3.13; H5 1.11 -2.59 2.38; C6 -1.71 1.82 2.36; H7 -1.06 1.17 2.97; C8 -1.40 3.25 2.39; H9 -0.40 3.67 2.37; C10 -2.59 3.95 2.61; H11 -2.68 5.03 2.75; C12 -3.66 3.01 2.76; H13 -4.71 3.27 2.91; C14 -3.15 1.73 2.63; H15 -3.70 0.80 2.72; Cl16 1.59 1.59 2.41; Cl17 -1.67 -1.48 2.44; Ti(s) -0.06 0.01 -1.21; Al(s) -2.16 -1.41 0.09; Al(s) 1.97 -1.40 0.16; Al(s) -2.13 1.40 0.16; Al(s) 2.04 1.44 0.06"}, "run_times": ["a search for a fragment's poses with the learned potential PET-MAD (101 atoms): 1,279 s on 16 vCPUs (Intel Xeon).", "relaxations with a learned potential, and not DFT (101 atoms): 28 s on one shared H100.", "rev-vdW-DF2 relaxation of a slab, 7 runs (84 to 101 atoms): 24 to 1,271 s each on 16 vCPUs (AMD EPYC, Intel Xeon).", "rev-vdW-DF2 single point on a slab, with a search for lower electronic states, 3 runs (84 to 101 atoms): 22 to 1,051 s each on 16 vCPUs (AMD EPYC, Intel Xeon).", "r²SCAN+rVV10 single point on a slab, with a search for lower electronic states, 2 runs (84 to 101 atoms): 122 to 505 s each on 16 vCPUs (AMD EPYC, Intel Xeon).", "optB88-vdW single point on a slab, with a search for lower electronic states, 2 runs (84 to 101 atoms): 37 to 76 s each on 16 vCPUs (AMD EPYC).", "RPBE single point on a slab, with a search for lower electronic states, 2 runs (84 to 101 atoms): 27 to 134 s each on 16 vCPUs (AMD EPYC, Intel Xeon).", "rev-vdW-DF2 force constants of an adsorbate by finite differences in the DFT code, 3 runs (101 atoms): 453 to 1,188 s each on 16 vCPUs (AMD EPYC, Intel Xeon)."]}